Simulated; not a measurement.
{"formula": "Sr2SiS4", "space_group": "P2_1/m", "property": "surface energy and band edges", "of": {"face": "(0 1 1)", "termination": "SrS, with S at 0.28 Å beneath it as cut"}, "method": {"name": "r²SCAN on a slab, with HSE06 for the band edges that are marked so", "program": "dft", "known_error": "In our tests on ten faces, ionisation energies were on average 0.4 eV off in HSE06 and 0.8 in r²SCAN, and up to 1.1 and 1.7 too low (MgO), and seven faces' affinities 0.3 and 0.4 eV off on average, and up to 0.9 and 1.2; the surface energy is untested."}, "notes": ["The cut breaks 14.7 Sr–S (3.01 to 3.51 Å) bonds per nm², for the two new faces together.", "The slab is bare and stoichiometric. A learned potential (PET-OMat) chose its cut and starting positions, from which r²SCAN relaxed it, with its middle held. A reconstruction may have been missed.", "The remaining notes are on the crystal's structure and ground state.", "The gap in r²SCAN is typically 20 to 30% too narrow, by our tests."], "caution": "The crystal's structure or ground state is in some doubt; see the notes after the results.", "structure": {"cell": {"a": 6.602, "b": 6.659, "c": 8.261, "beta": 108.25}, "sites": [["Sr", "2e", 0.216, 0.25, 0.0482], ["Sr", "2e", 0.2751, 0.25, 0.5707], ["Si", "2e", 0.7788, 0.25, 0.2033], ["S", "2e", 0.5827, 0.25, 0.3644], ["S", "2e", 0.6134, 0.25, 0.9382], ["S", "4f", 0.0101, 0.5016, 0.737]], "relaxed_in": "r²SCAN", "starting_structure": "a calculated one from the Materials Project", "slab": {"atoms": 56, "thickness_A": 20.3, "surface_cell": {"a": 6.6, "b": 10.61, "gamma": 75.9}}}, "values": {"surface_energy_J_per_m2": 0.33, "ionisation_energy_eV": 5.38, "electron_affinity_eV": 1.97, "ionisation_energy_hse06_eV": 5.76, "electron_affinity_hse06_eV": 1.8, "gap_at_face_eV": 3.4, "tensile_surface_stress_averaged_over_directions_N_per_m": 0.2, "outer_atoms_move_out_from_slab_middle_A": {"S": -0.03, "Sr": -0.44}}, "ground_state": {"method": "r²SCAN", "program": "dft", "energy_above_hull_meV_per_atom": 0, "magnetic_order": "none"}, "notes_on_the_results": {"notes": ["The remaining notes are on the crystal's structure and ground state.", "Learned potentials relaxed some other structures of this formula and put them higher, and DFT didn't calculate them, so one may still be lower."]}, "run_times": {"this_property": ["The learned potential PET-OMat, first guess at the structure, which DFT may not use (14 atoms): 13 s on 4 vCPUs (AMD EPYC).", "The learned potential PET-OMat, screening and relaxations of candidate slabs, 3 runs (at most 128 atoms): from 47 s (1 face) to 5.2 min (13 faces) on 16 vCPUs (Intel Xeon), summing to 7.3 min.", "r²SCAN relaxation in a fixed cell, 6 runs (cell with vacuum): from 12 s (28 atoms, 9 k-points, 5 steps) to 40 s (56 atoms, 6 k-points, 5 steps) on 16 vCPUs (AMD EPYC), summing to 2.5 min.", "r²SCAN single point, 7 runs (cell with vacuum): from 12 s (28 atoms, 12 k-points) to 61 s (56 atoms, 8 k-points) on 16 vCPUs (AMD EPYC), summing to 3.0 min.", "r²SCAN single point, 5 runs: from 13 s (14 atoms, 60 k-points) to 25 s (28 atoms, 4 k-points, cell with vacuum) on 4 vCPUs (AMD EPYC), summing to 85 s.", "r²SCAN single point with band energies, 3 runs (cell with vacuum): from 39 s (42 atoms, 12 k-points, bands at 16 k-points) to 69 s (56 atoms, 8 k-points, bands at 17 k-points) on 16 vCPUs (AMD EPYC), summing to 2.5 min.", "r²SCAN single point with band energies, 2 runs (14 atoms, bands at 1 k-point): 8 s (24 k-points) and 10 s (3×3×3 k-mesh) on 4 vCPUs (AMD EPYC).", "HSE06 single point with band energies (14 atoms, 3×3×3 k-mesh, bands at 2 k-points): 12 s on 16 vCPUs (AMD EPYC).", "HSE06 single point, 3 runs (4 k-points, cell with vacuum): from 5.1 min (28 atoms) to 14 min (42 atoms) on 16 vCPUs (AMD EPYC), summing to 25 min.", "Together these used 11 vCPU-hours.", "These runs were for 3 cuts of its faces together."]}}